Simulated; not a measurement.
{"material": "amorphous Co₄₈Fe₃₀Nb₁₁P₁₁", "nominal_atomic_percent": {"Co": 48.0, "Fe": 30.0, "Nb": 11.0, "P": 11.0}, "how_its_cells_were_made": "The learned potential PET-OMat-S 1.0 cooled 4 melts of about 100 atoms (starting temperature 1800 to 2000 K) at 20 to 22 K/ps, with its pressure corrected to DFT's, to 45% of their starting temperature, and then to 300 K in a few ps. VASP, in r²SCAN at one k-point, with collinear spin from a ferromagnetic start, then relaxed each glass's atoms and volume at 0 K. So fast a quench leaves more disorder than a real glass has, and the composition may really crystallise or unmix.", "cell": "Number 4 of 4. One cell's values scatter about the glass's.", "atoms_in_the_cell": {"Co": 48, "Fe": 30, "Nb": 11, "P": 11}, "structure": {"method": "A learned potential's quench, relaxed in r²SCAN by VASP.", "cubic_cell_side_angstrom": 10.623, "positions_angstrom": {"Co": [[8.23, 6.83, 7.53], [2.78, 9.21, 5.99], [9.47, 9.36, 10.53], [9.92, 4.23, 0.93], [7.71, 9.32, 6.28], [3.78, 4.01, 6.18], [0.65, 0.86, 2.97], [3.33, 9.13, 0.01], [2.26, 7.39, 4.34], [1.15, 10.62, 0.67], [5.46, 1.5, 9.17], [10.39, 3.74, 9.16], [7.55, 0.36, 9.88], [4.11, 6.95, 6.06], [6.63, 7.49, 5.39], [5.53, 2.83, 1.56], [3.4, 0.16, 8.05], [1.35, 1.75, 9.4], [3.3, 5.07, 10.41], [0.98, 5.88, 0.27], [0.15, 6.56, 4.83], [5.05, 6.83, 10.08], [1.38, 3.32, 6.83], [7.7, 1.27, 7.54], [5.2, 9.33, 6.16], [2.48, 7.16, 9.54], [0.48, 9.25, 4.5], [8.43, 1.02, 3.07], [8.97, 5.45, 9.38], [7.87, 3.5, 1.96], [8.58, 5.93, 5.39], [8.8, 1.94, 5.33], [8.87, 7.93, 4.2], [8.28, 7.66, 1.81], [9.91, 0.05, 6.78], [5.13, 0.56, 0.54], [10.02, 2.97, 3.2], [5.93, 0.72, 2.81], [5.87, 3.45, 7.78], [5.76, 9.15, 9.93], [6.75, 0.56, 5.05], [4.76, 9.31, 2.01], [7.22, 9.78, 1.28], [3.5, 2.64, 0.19], [2.93, 1.44, 5.93], [10.44, 7.36, 9.02], [10.35, 5.49, 7.16], [3.47, 3.92, 2.23]], "Fe": [[4.2, 5.7, 8.12], [6.89, 6.37, 3.32], [4.42, 10.43, 4.33], [4.58, 7.94, 3.92], [1.64, 5.18, 8.44], [1.98, 5.31, 5.68], [9.21, 5.52, 2.96], [3.86, 5.42, 4.01], [10.29, 4.08, 5.24], [1.83, 7.24, 7.14], [9.91, 2.44, 7.38], [8.54, 9.27, 8.42], [7.67, 7.61, 9.96], [6.68, 5.49, 8.74], [1.39, 2.72, 1.69], [6.08, 7.71, 7.8], [5.15, 5.62, 1.54], [0.45, 1.55, 5.2], [0.3, 7.36, 2.6], [7.43, 5.44, 0.68], [7.92, 3.89, 4.29], [6.88, 9.21, 3.65], [5.11, 1.2, 6.72], [3.83, 8.41, 8.15], [5.33, 4.06, 10.12], [2.11, 3.06, 4.24], [2.21, 9.17, 2.61], [0.94, 8.31, 0.5], [9.8, 0.74, 9.13], [8.3, 4.16, 7.19]], "Nb": [[6.02, 5.18, 5.85], [3.27, 1.06, 2.22], [10.1, 8.2, 6.54], [3.05, 6.97, 1.59], [1.2, 9.51, 8.79], [1.24, 5.05, 2.99], [3.45, 2.88, 8.34], [9.76, 1.68, 0.89], [4.86, 2.58, 4.37], [7.79, 2.98, 9.69], [9.78, 9.63, 2.34]], "P": [[1.55, 3.77, 10.43], [5.91, 4.37, 3.17], [9.01, 10.26, 4.76], [6.11, 7.7, 1.33], [6.83, 2.65, 5.96], [2.15, 0.1, 4.38], [9.66, 6.73, 0.51], [6.24, 10.21, 8.04], [1.29, 0.98, 7.36], [3.05, 0.62, 10.21], [7.25, 1.44, 1.17]]}}, "density": {"method": "The volume that VASP's r²SCAN gave after the learned potential's quench.", "known_error": "Against 31 measured amorphous metals it was 3% high on average, and its root-mean-square error in a change was 9%.", "g_per_cm3": 8.13}}